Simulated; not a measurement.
{"formula": "Nd2CuO4", "space_group": "I4/mmm", "property": "relaxed structure and ground state", "method": {"name": "RPBE", "program": "our DFT code", "in_general": "The crystal is relaxed with density functional theory in our DFT code, a plane-wave PAW code, using RPBE, a GGA functional, with spin. DFT starts from a learned potential's guess (PET-MAD or PET-OMat) where that lies near the starting structure, and from the starting structure too where the guess goes far. A few collinear magnetic orders are tried wherever a moment survives, and the relaxation keeps the starting symmetry unless such an order lowers it. All this is at 0 K, for perfectly ordered crystals, without zero-point energy, spin–orbit coupling, a Hubbard U or long-range dispersion forces.", "caveats": ["Holding 4f in the core can leave false steps in formation energy against La and Lu, which keep it in the valence. We haven't measured them in RPBE. A frozen 4f shell overstates the lanthanides' contraction. In our r²SCAN tests against measured cells, insulators' volumes were typically 2% too large with Pr or Nd and 1 to 2% too small with Dy to Tm, against 0.5% too large with Y, La or Lu.", "Our PAW files hold the 4f electrons of Nd in the core, as those of a trivalent ion, so its 4f moments and levels are left out unless a method treats that shell by name."]}, "notes": ["Nd is calculated as trivalent, with its 4f electrons held in the core, so their moment and levels are left out. Its PAW file is pslibrary's, regenerated by Quantum ESPRESSO 7.5's atomic code with an added f projector that was set by agreement with VASP.", "Holding 4f in the core can leave false steps in formation energy against La and Lu, which keep it in the valence. We haven't measured them in RPBE. A frozen 4f shell overstates the lanthanides' contraction. In our r²SCAN tests against measured cells, insulators' volumes were typically 2% too large with Pr or Nd and 1 to 2% too small with Dy to Tm, against 0.5% too large with Y, La or Lu."], "values": {"volume_Å3_per_atom": 14.4, "density_g_per_cm3": 6.85, "formation_energy_eV_per_atom": -2.378, "band_gap_eV": 0.0, "magnetic_order_without_4f_moments": "none"}, "structure": {"cell": {"a": 4.016, "c": 12.504}, "sites": [["Nd", "4e", 0, 0, 0.3493], ["Cu", "2a", 0, 0, 0], ["O", "4c", 0, 0.5, 0], ["O", "4d", 0, 0.5, 0.25]], "relaxed_in": "RPBE", "starting_structure": "a measured one from the Crystallography Open Database", "before_relaxation": {"space_group": "I4/mmm", "cell": {"a": 3.949, "c": 12.187}, "sites": [["Nd", "4e", 0, 0, 0.3511], ["Cu", "2a", 0, 0, 0], ["O", "4c", 0, 0.5, 0], ["O", "4d", 0, 0.5, 0.25]]}}, "measured": ["Measured at 293 K: a = 3.949 Å and c = 12.187 Å (Makarova et al., Acta Crystallographica B, 1996; COD 2101454). The relaxed volume is 6.1% larger. In the measured cell, the relaxed fractional coordinates put every atom within 0.03 Å of its measured place."], "notes_on_the_results": {"notes": ["Relaxed Nd₂CuO₄: space group I4/mmm, 7 atoms in the primitive cell, 14.40 Å³ per atom, 6.85 g/cm³", "Neighbours: Nd has 8 O (4 at 2.36 and 4 at 2.75 Å) [NdO₈ cube]. Cu has 4 O at 2.01 Å [CuO₄ square]. O1 has 2 Cu at 2.01 Å (180° apart) and 4 Nd at 2.75 Å. O2 has 4 Nd at 2.36 Å. The shortest Nd–Cu distance is 3.41 Å and Nd–Nd 3.77 Å.", "Formation energy: −2.378 eV per atom, from double hcp Nd (space group P6_3/mmc), fcc Cu (space group Fm-3m) and O₂ molecules.", "Magnetism: no moments. Nd's 4f moment is left out, since its 4f electrons are held in the core.", "This is the lowest state found from five collinear starts. On the structure relaxed from parallel spins, rougher runs with fewer k-points give the states these energies in meV per Cu, by the share of Cu–Cu pairs that are opposed: all at 4.02 Å (0.2 μB on Cu), −10.6; no moments, 0. With each relaxed and with the full k-points, none of them keeps its moments.", "Band gap (RPBE): none, so it is a metal. The density of states at the Fermi level, averaged over about 0.1 eV, is 0.11 per eV per atom."]}, "run_times": {"this_calculation": ["Our DFT code, RPBE single point, 10 runs: from 2 s (7 atoms, 200 k-points, light settings) to 22 s (14 atoms, 128 k-points, spin-polarised, light settings) on 4 vCPUs (Intel Xeon), summing to 89 s.", "Our DFT code, RPBE single point, 4 runs (14 atoms, 432 k-points, spin-polarised): 16 to 57 s each on 16 vCPUs (Intel Xeon), summing to 2.7 min.", "Our DFT code, RPBE relaxation (7 atoms, 400 k-points, 6 steps): 18 s on 4 vCPUs (Intel Xeon).", "Our DFT code, RPBE single point with band energies (7 atoms, 512 k-points, bands at 187 k-points): 8 s on 4 vCPUs (Intel Xeon).", "Together these used 51 vCPU-minutes."]}}